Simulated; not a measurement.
{"material": "amorphous Fe₄₉Co₃₁B₂₀", "nominal_atomic_percent": {"B": 20.0, "Co": 31.0, "Fe": 49.0}, "how_its_cells_were_made": "The learned potential PET-OMat-S 1.0 cooled 4 melts of about 100 atoms (starting temperature 2400 to 2800 K) at 67 to 78 K/ps, with its pressure corrected to DFT's, to 45% of their starting temperature, and then to 300 K in a few ps. VASP, in r²SCAN at one k-point, with collinear spin from a ferromagnetic start, then relaxed each glass's atoms and volume at 0 K. So fast a quench leaves more disorder than a real glass has, and the composition may really crystallise or unmix.", "cell": "Number 2 of 4. One cell's values scatter about the glass's.", "atoms_in_the_cell": {"B": 20, "Co": 32, "Fe": 50}, "structure": {"method": "A learned potential's quench, relaxed in r²SCAN by VASP.", "cubic_cell_side_angstrom": 10.183, "positions_angstrom": {"B": [[6.38, 7.33, 0.22], [7.89, 3.71, 6.02], [6.68, 6.57, 6.97], [6.33, 5.7, 2.99], [2.29, 3.5, 1.98], [10.12, 8.41, 6.54], [4.63, 0.33, 9.77], [7.88, 3.56, 10.14], [10.01, 1.67, 6.2], [4.76, 8.29, 5.23], [3.14, 8.06, 4.76], [0.61, 3.11, 4.9], [9.34, 0.87, 3.31], [2.33, 0.46, 5.98], [6.2, 1.83, 2.25], [5.2, 2.86, 7.59], [3.13, 5.09, 4.37], [3.44, 2.55, 7.64], [7.41, 8.86, 4.04], [7.68, 0.69, 8.69]], "Co": [[7.75, 5.09, 8.07], [5.84, 4.03, 9.49], [3.3, 6.81, 8.19], [5.35, 9.19, 3.37], [8.85, 2.25, 4.8], [4.24, 2.31, 9.46], [5.24, 5.83, 1.16], [4.08, 8.73, 9.01], [9.42, 4.52, 4.46], [4.68, 0.59, 1.55], [1.69, 3.06, 8.71], [7.99, 0.63, 6.69], [9.16, 9.78, 4.94], [1.14, 4.6, 0.69], [4.91, 1.8, 3.82], [0.84, 0.48, 9.45], [8.12, 5.72, 5.8], [3.81, 4.5, 7.87], [7.58, 7.39, 8.65], [9.76, 6.55, 7.36], [4.97, 4.46, 3.79], [2.62, 1.14, 2.59], [7.24, 0.85, 3.84], [8.38, 6.16, 3.11], [7.59, 5.66, 0.26], [9.54, 4.24, 9.15], [0.52, 0.47, 1.82], [1.72, 7.21, 6.4], [0.46, 6.74, 2.04], [1.59, 4.84, 5.79], [4.13, 1.31, 6.18], [0.39, 2.66, 2.7]], "Fe": [[5.64, 0.66, 7.89], [6.01, 4.62, 6.57], [3.08, 5.44, 2.21], [0.68, 0.03, 6.99], [2.43, 8.57, 2.56], [8.38, 8.0, 0.63], [6.48, 9.34, 9.6], [1.77, 2.36, 6.48], [9.11, 9.15, 8.41], [6.63, 3.91, 1.66], [7.36, 2.75, 8.03], [7.22, 3.9, 3.94], [0.96, 1.08, 4.45], [5.65, 8.28, 7.23], [2.41, 6.98, 0.29], [4.46, 6.88, 3.46], [1.4, 8.33, 8.52], [9.8, 3.79, 6.83], [8.26, 2.11, 2.03], [6.75, 7.54, 2.3], [6.06, 9.89, 5.57], [3.5, 10.14, 4.36], [5.46, 6.24, 8.81], [1.08, 4.77, 3.27], [1.3, 9.01, 4.94], [6.5, 1.74, 0.1], [4.64, 8.29, 1.13], [9.22, 8.86, 2.75], [4.39, 3.08, 1.77], [2.87, 0.6, 8.27], [0.5, 8.65, 0.63], [9.8, 7.13, 4.79], [2.7, 9.76, 0.45], [2.65, 3.01, 3.98], [6.33, 2.3, 5.79], [3.4, 4.63, 10.13], [10.02, 2.46, 0.37], [9.15, 4.54, 1.61], [9.55, 1.76, 8.24], [2.25, 2.09, 0.52], [4.03, 6.31, 5.92], [4.0, 3.62, 5.74], [7.0, 9.93, 1.82], [8.78, 0.25, 0.28], [3.37, 9.0, 6.67], [9.96, 6.54, 9.77], [1.92, 6.72, 4.05], [6.44, 7.1, 4.83], [1.45, 5.41, 8.36], [7.99, 8.19, 6.3]]}}, "density": {"method": "The volume that VASP's r²SCAN gave after the learned potential's quench.", "known_error": "Against 31 measured amorphous metals it was 3% high on average, and its root-mean-square error in a change was 9%.", "g_per_cm3": 7.7}}